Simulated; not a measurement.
{"formula": "Cd2Os2O7", "space_group": "Fd-3m", "property": "orbital make-up of the electronic states", "method": {"name": "r²SCAN, with Löwdin's projections of the states", "program": "our DFT code", "known_error": "In our tests on 61 crystals, our DFT code and VASP agreed within 0.05 eV on a centre and 1 point on a share nine times in ten, but another choice of orbitals often changes a share by 10 to 60% of itself, and typically moves a centre by 0.1 eV, or by 0.3 for an early metal's d and 0.7 for a metal's p."}, "notes": ["Our DFT code projects the states on free atoms' orbitals, made orthogonal by Löwdin's method, and our own script averages over energy, so counts and shares are approximate.", "A shell's centre is the mean energy of the middle 80% of its filled states, over all its element's atoms, and its marks are the means around their 10% and 90% points. Its count includes its share of the bonds, so a formally empty shell has one too.", "What a shell has below the lowest energy that is counted, as in the 2s bands of N, O and F, is left out, so its count can be short.", "In our tests against measurement (in arXiv:1505.05245 and arXiv:2007.11150), r²SCAN put the d states of Zn and Cd 1.6 to 3.2 eV too high.", "Energies are from the valence-band top, and states are counted down to −12 eV, or −17 for Cd 4d. A shell may have gaps between its marks, so its centre is a mean and needn't be a level. Weight in a distant band can pull a mark far out, and the centre too.", "The shares of the highest filled and the lowest empty state are means over any states that are degenerate with them. Those within 0.3 eV can differ, since a flatter band nearby can outweigh that state.", "The rest of the states lies in shells that aren't named, such as most elements' outer s, or in no orbital, as between the atoms. Most metals' empty p shells aren't projected on, so their neighbours' counts and shares take in part of that weight.", "These states are calculated without spin–orbit coupling, which would split Os 5d.", "The remaining notes are on the crystal's structure and ground state.", "With spin–orbit coupling a gap in r²SCAN is usually too narrow, so it needn't be nearer the real one than the gap without.", "The magnetic orders were compared without spin–orbit coupling, which is strong on Os, and can change which is lowest.", "r²SCAN can choose the wrong magnetic order, or give one to a crystal that really has none."], "caution": "The crystal's structure or ground state is in some doubt; see the notes after the results.", "structure": {"origin_choice": 2, "cell": {"a": 10.196}, "sites": [["Cd", "16c", 0, 0, 0], ["Os", "16d", 0.5, 0.5, 0.5], ["O", "8a", 0.125, 0.125, 0.125], ["O", "48f", 0.4309, 0.125, 0.125]], "relaxed_in": "r²SCAN", "starting_structure": "a calculated one from the Materials Project"}, "values": {"filled_shells": {"Cd 4d": {"electrons_per_atom": 9.9, "centre_eV": -7.53, "lower_mark_eV": -8.1, "upper_mark_eV": -6.1}, "Os 5d": {"electrons_per_atom": 5.3, "centre_eV": -4.65, "lower_mark_eV": -8.3, "upper_mark_eV": -0.6}, "O 2p": {"electrons_per_atom": 5.0, "centre_eV": -4.35, "lower_mark_eV": -7.9, "upper_mark_eV": -1.7}}, "shares_within_0.3_eV_of_the_valence_band_top_percent": {"O 2p": 48, "Os 5d": 48, "Cd 4d": 1, "the rest": 3}, "shares_within_0.3_eV_of_the_conduction_band_bottom_percent": {"Os 5d": 66, "O 2p": 24, "the rest": 10}, "shares_of_the_highest_filled_state_percent": {"O 2p": 48, "Os 5d": 47, "Cd 4d": 1, "the rest": 3}, "shares_of_the_lowest_empty_state_percent": {"Os 5d": 58, "O 2p": 17, "the rest": 25}}, "ground_state": {"method": "r²SCAN", "program": "our DFT code", "energy_above_hull_meV_per_atom": 0, "magnetic_order": "antiferromagnetic"}, "notes_on_the_results": {"notes": ["The remaining notes are on the crystal's structure and ground state.", "In its magnetic order, a distortion shifts atoms by up to 0.07 Å, which is averaged out in the structure that is given.", "The ground state's band edges weren't searched for again with spin–orbit coupling, so its gap with that may be too wide.", "Without a U, the gap in r²SCAN of a compound with moments on an open d shell can be several times too narrow."]}, "run_times": {"this_property": ["Our DFT code, r²SCAN single point with density of states (44 atoms, 48 k-points, 384-point k-mesh for the density of states, spin-polarised): 5.7 min on 16 vCPUs (AMD EPYC)."]}}